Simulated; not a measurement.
{"formula": "La2Au4Ga3Ge", "space_group": "P-4m2", "property": "relaxed structure and formation energy", "method": {"name": "r²SCAN", "program": "our DFT code", "known_error": "On alloys and other crystals with few anions or none in our tests, it missed measured formation enthalpies by 0.05 eV per atom and volumes by 1.5% on average. Its competing phases and elements may have used any of our builds. Put on one zero, their energies agreed within 0.13 meV per atom in nine of ten, but about one magnetic run in fifty ended in another state."}, "notes": ["A learned potential took the relaxation's first steps, and DFT finished it. No distortion of lower symmetry was looked for, except any that an order of spins or orbitals brings, so the crystal may be unstable against one.", "The values with spin–orbit coupling rest on a further run, with no atom moved. All the others leave it out. In our tests on six compounds, our DFT code and VASP differed by 0.01 eV per atom on average in the coupling's effect on the formation energy.", "The hull is built from a list of measured and predicted phases of these elements, in the same method. Most of those were relaxed by a learned potential and then loosely by DFT, which in a few left the potential's cell as it was.", "In our tests the cohesive energies of 22 transition metals missed by 0.4 eV per atom on average, and a compound carries its elements' errors in proportion.", "The states at the Fermi level are averaged over about 0.1 eV.", "A label such as Au1 counts that element's sites, in the structure's order.", "The formation energy is relative to double hcp La, fcc Au, α-Ga and diamond Ge.", "Our list of phases has no other structure of this formula, so none was compared."], "values": {"formation_energy_eV_per_atom": -0.723, "energy_above_hull_meV_per_atom": 23, "cohesive_energy_eV_per_atom": 4.12, "band_gap_eV": 0.0, "states_at_fermi_level_per_eV_per_atom": 0.46, "unenhanced_sommerfeld_coefficient_mJ_per_K2_per_mol_of_atoms": 1.09, "density_g_per_cm3": 10.7, "volume_Å3_per_atom": 20.91, "magnetic_order": "none", "formation_energy_with_spin_orbit_eV_per_atom": -0.747, "band_gap_with_spin_orbit_eV": 0.0, "states_at_fermi_level_with_spin_orbit_per_eV_per_atom": 0.44, "dimensions_of_bonding": 3, "is_polar": false, "nearest_neighbours_Å": {"Au–Ga": 2.52, "Au–Ge": 2.61, "La–Au": 3.41}, "neighbours": {"La": "8 Au (4 at 3.41 and 4 at 3.44 Å), 6 Ga at 3.42 Å and 2 Ge at 3.42 Å", "Au1 and Au2": "4 Ga at 2.61 Å, 4 Au at 3.17 Å and 4 La at 3.44 Å [distorted cuboctahedron]", "Au3": "3 Ga (1 at 2.52 and 2 at 2.61 Å), 2 Ge at 2.61 Å and 4 La at 3.41 Å", "Ga1": "4 Au at 2.61 Å, 4 Ge at 3.17 Å and 4 La at 3.42 Å", "Ga2": "5 Au (1 at 2.52 and 4 at 2.61 Å) and 4 La at 3.42 Å", "Ge": "4 Au at 2.61 Å, 4 Ga at 3.17 Å and 4 La at 3.42 Å"}, "lowest_mixture_of_other_formulas": [{"formula": "LaAu2Ga2", "space_group": "P4/nmm", "share_of_atoms": 0.5, "formation_energy_eV_per_atom": -0.76, "structure_is_from": "Alexandria"}, {"formula": "LaAu2GaGe", "space_group": "P4/nmm", "share_of_atoms": 0.5, "formation_energy_eV_per_atom": -0.732, "structure_is_from": "OQMD"}], "energy_above_that_mixture_meV_per_atom": 23}, "structure": {"cell": {"a": 4.487, "c": 10.383}, "sites": [["La", "2g", 0, 0.5, 0.251], ["Au", "1a", 0, 0, 0], ["Au", "1b", 0.5, 0.5, 0], ["Au", "2g", 0, 0.5, 0.6282], ["Ga", "1c", 0.5, 0.5, 0.5], ["Ga", "2g", 0, 0.5, 0.8712], ["Ge", "1d", 0, 0, 0.5]], "relaxed_in": "r²SCAN", "before_relaxation": {"source": "a calculated one from the Alexandria database", "space_group": "P-4m2", "cell": {"a": 4.542, "c": 10.403}, "sites": [["La", "2g", 0, 0.5, 0.2503], ["Au", "1a", 0, 0, 0], ["Au", "1b", 0.5, 0.5, 0], ["Au", "2g", 0, 0.5, 0.6285], ["Ga", "1c", 0.5, 0.5, 0.5], ["Ga", "2g", 0, 0.5, 0.8712], ["Ge", "1d", 0, 0, 0.5]]}}, "notes_on_the_results": {"notes": ["No lower state came from starting with parallel or opposed spins."]}, "run_times": {"relaxation_and_ground_state": ["The learned potential PET-MAD, first guess at the structure, which DFT may not use (10 atoms): 10 s on 4 vCPUs (AMD EPYC).", "Our DFT code, r²SCAN single point, 9 runs: from 10 s (10 atoms, 144 k-points, light settings) to 48 s (20 atoms, 72 k-points, spin-polarised, light settings) on 4 vCPUs (AMD EPYC), summing to 3.8 min.", "Our DFT code, r²SCAN single point, 2 runs (20 atoms, 72 k-points, spin-polarised, light settings): 25 to 26 s each on 16 vCPUs (AMD EPYC).", "Our DFT code, r²SCAN relaxation (10 atoms, 196 k-points, 4 steps): 12 s on 16 vCPUs (AMD EPYC).", "Our DFT code, r²SCAN single point with band energies (10 atoms, 216 k-points, bands at 121 k-points): 15 s on 16 vCPUs (AMD EPYC).", "Our DFT code, r²SCAN single point with density of states (10 atoms, 147 k-points, 1,176-point k-mesh for the density of states): 17 s on 16 vCPUs (AMD EPYC).", "Our DFT code, r²SCAN+SOC single point with density of states (10 atoms, 147 k-points, 1,176-point k-mesh for the density of states): 40 s on 16 vCPUs (AMD EPYC).", "Together these used 52 vCPU-minutes."]}}